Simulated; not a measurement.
{"formula": "GaV2O6", "space_group": "Cm", "property": "surface energy and band edges", "of": {"face": "(2 0 -1)", "terminations": ["O, with V at 1.65 Å and O at 1.95 Å beneath it as cut", "O, with V at 1.64 Å and O at 1.91 Å beneath it as cut"]}, "method": {"name": "r²SCAN+U (U = 1 eV on V) on a slab", "program": "dft"}, "notes": ["The cut isn't flat, but goes round some atoms.", "The cut breaks 7.4 Ga–O (1.88 to 1.93 Å) bonds per nm², for the two new faces together.", "The slab's two sides differ, so its energy and stress are their means, and any pair of numbers is in the order of the terminations.", "With a U, the d or f electrons at a face may have several states, and no other was sought.", "The slab is bare and stoichiometric. A learned potential (PET-OMat) chose its cut.", "The remaining notes are on the crystal's structure and ground state.", "r²SCAN+U can choose the wrong magnetic order, or give one to a crystal that really has none.", "A U can give moments to a compound with one d electron that really has none, as it does the metal SrVO₃, and VO₂, whose ions really pair."], "caution": "Some of these results are doubtful; see the notes after them.", "values": {"mean_surface_energy_J_per_m2": null, "ionisation_energy_eV": null, "electron_affinity_eV": null}, "structure": {"cell": {"a": 9.725, "b": 3.319, "c": 6.968, "beta": 95.01}, "sites": [["Ga", "2a", 0, 0, 0], ["V", "2a", 0.2427, 0, 0.6736], ["V", "2a", 0.7269, 0, 0.294], ["O", "2a", 0.091, 0, 0.765], ["O", "2a", 0.1722, 0, 0.3825], ["O", "2a", 0.3675, 0, 0.8583], ["O", "2a", 0.5891, 0, 0.0893], ["O", "2a", 0.7855, 0, 0.5844], ["O", "2a", 0.8737, 0, 0.1889]], "relaxed_in": "r²SCAN+U (U = 1 eV on V)", "starting_structure": "a calculated one from the Alexandria database", "slab": {"atoms": 45, "thickness_A": 20.7, "surface_cell": {"a": 3.32, "b": 8.31, "gamma": 78.5}}}, "ground_state": {"method": "r²SCAN+U", "program": "dft", "energy_above_hull_meV_per_atom": 79, "magnetic_order": "ferromagnetic", "kind_of_order_is_decided_in_this_method": false}, "notes_on_the_results": {"notes": ["Those differ slightly, which adds to the error of any difference between the runs, and can by itself fail a check.", "As cut, the slab has an electric field inside, from a polar cut or from charge that passes between its sides, and it wasn't relaxed. Another termination of this face needn't have one. Such a field tilts a slab's levels, and makes its energy depend on its thickness. So its figures are unreliable, and none is given as a value.", "The remaining notes are on the crystal's structure and ground state.", "The magnetic order is undecided, since the lowest states are too close to rank with confidence.", "The gap depends on the order: in r²SCAN+U and on the same k-points, another state, with opposed spins and no net moment, has a gap that is 0.08 eV wider."], "on_the_method": {"known_error": "None applies, since it gives no value."}}, "run_times": {"this_property": ["The learned potential PET-OMat, first guess at the structure, which DFT may not use (9 atoms): 14 s on 4 vCPUs (Intel Xeon).", "The learned potential PET-OMat, screening and relaxations of candidate slabs, 5 runs (at most 96 atoms): from 60 s (1 face) to 7.3 min (14 faces) on 16 vCPUs (AMD EPYC), summing to 16 min.", "r²SCAN+U single point, 18 runs (spin-polarised): from 13 s (9 atoms, 324 k-points) to 7.3 min (81 atoms, 18 k-points, cell with vacuum) on 16 vCPUs (AMD EPYC), summing to 37 min.", "r²SCAN+U relaxation in a fixed cell, 6 runs (spin-polarised): from 39 s (9 atoms, 315 k-points, 10 steps) to 23 min (99 atoms, 12 k-points, cell with vacuum, 13 steps) on 16 vCPUs (AMD EPYC), summing to 33 min.", "r²SCAN+U single point with band energies, 2 runs (spin-polarised, cell with vacuum): 2.2 min (54 atoms, 27 k-points, bands at 29 k-points) and 4.8 min (99 atoms, 15 k-points, bands at 17 k-points) on 16 vCPUs (AMD EPYC).", "r²SCAN+U single point with band energies, 2 runs (9 atoms, bands at 1 k-point, spin-polarised): 10 s (60 k-points) and 18 s (162 k-points) on 4 vCPUs (AMD EPYC).", "HSE06 single point with band energies (9 atoms, 60 k-points, bands at 5 k-points, spin-polarised): 30 s on 16 vCPUs (AMD EPYC).", "HSE06 single point, unfinished (63 atoms, 6 k-points, spin-polarised, cell with vacuum): 5.0 h on 16 vCPUs (AMD EPYC).", "HSE06 single point (36 atoms, 10 k-points, spin-polarised, cell with vacuum): 67 min on 16 vCPUs (AMD EPYC).", "r²SCAN+U single point (81 atoms, 68 k-points, spin-polarised, cell with vacuum): 81 min on 32 vCPUs (Intel Xeon).", "Together these used 166 vCPU-hours.", "These runs were for 4 cuts of its faces together."]}}